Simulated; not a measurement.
{"formula": "KCu3O(SO4)2Cl", "space_group": "Pnma", "property": "relaxed structure and formation energy", "method": {"name": "r²SCAN", "program": "dft", "known_error": "On oxides and halides in our tests, it missed measured formation enthalpies by 0.07 eV per atom and volumes by 1% on average. Its competing phases and elements may have used any of our builds. Put on one zero, their energies agreed within 0.13 meV per atom in nine of ten, but about one magnetic run in fifty ended in another state."}, "notes": ["The hull is built from a list of measured and predicted phases of these elements, in the same method. Most of those were relaxed by a learned potential and then loosely by DFT, which in a few left the potential's cell as it was.", "In our tests the cohesive energies of 22 transition metals missed by 0.4 eV per atom on average, and a compound carries its elements' errors in proportion.", "A label such as Cu1 counts that element's sites, in the structure's order.", "Our list of phases has no other structure of this formula, so none was compared.", "r²SCAN can choose the wrong magnetic order, or give one to a crystal that really has none."], "caution": "Some of these results are doubtful; see the notes after them.", "structure": {"cell": {"a": 9.725, "b": 7.096, "c": 12.855}, "sites": [["K", "4c", 0.1391, 0.25, 0.4257], ["Cu", "4a", 0, 0, 0], ["Cu", "4c", 0.1524, 0.25, 0.8524], ["Cu", "4c", 0.2215, 0.25, 0.0933], ["S", "4c", 0.3336, 0.25, 0.6455], ["S", "4c", 0.4303, 0.25, 0.2895], ["Cl", "4c", 0.3606, 0.25, 0.942], ["O", "4c", 0.0775, 0.25, 0.9908], ["O", "4c", 0.0839, 0.25, 0.2138], ["O", "4c", 0.2078, 0.25, 0.7078], ["O", "4c", 0.3877, 0.25, 0.1777], ["O", "4c", 0.4578, 0.25, 0.7094], ["O", "8d", 0.1229, 0.5818, 0.8435], ["O", "8d", 0.1714, 0.5805, 0.0756]], "relaxed_in": "r²SCAN", "before_relaxation": {"source": "a measured one from the Crystallography Open Database", "space_group": "Pna2_1", "cell": {"a": 9.741, "b": 12.858, "c": 7.001}, "sites": [["K", "4a", 0.1346, 0.0745, 0], ["Cu", "4a", 0.0012, 0.5009, 0.7339], ["Cu", "4a", 0.152, 0.6491, 0.9891], ["Cu", "4a", 0.2221, 0.4074, 0.9881], ["S", "4a", 0.071, 0.7097, 0.4881], ["S", "4a", 0.1694, 0.3542, 0.4922], ["Cl", "4a", 0.1344, 0.0586, 0.4924], ["O", "4a", 0.0455, 0.2907, 0.4716], ["O", "4a", 0.0793, 0.2888, 0.9986], ["O", "4a", 0.0797, 0.5101, 0.9755], ["O", "4a", 0.1154, 0.8211, 0.5037], ["O", "4a", 0.1171, 0.654, 0.3151], ["O", "4a", 0.1287, 0.6569, 0.6519], ["O", "4a", 0.1722, 0.4221, 0.3173], ["O", "4a", 0.1759, 0.425, 0.6597], ["O", "4a", 0.2065, 0.793, 0.9951]]}}, "values": {"formation_energy_eV_per_atom": -1.317, "energy_above_hull_meV_per_atom": 0, "cohesive_energy_eV_per_atom": 4.15, "band_gap_eV": 1.21, "gap_is_direct": true, "least_direct_gap_eV": 1.21, "density_g_per_cm3": 3.54, "volume_Å3_per_atom": 13.86, "magnetic_order": "antiferromagnetic", "kind_of_order_is_decided_in_this_method": true, "net_moment_μB_per_formula_unit": 0.0, "dimensions_of_bonding": 3, "is_polar": false, "nearest_neighbours_Å": {"S–O": 1.46, "Cu–O": 1.92, "Cu–Cl": 2.33, "K–O": 2.78}, "neighbours": {"K": "6 O (2 at 2.78, 2 at 2.81 and 2 at 2.93 Å) and 3 Cl (1 at 3.20 and 2 at 3.55 Å)", "Cu1": "6 O (2 at 1.93, 2 at 2.01 and 2 at 2.41 Å) [CuO₆ octahedron, uneven bonds, angles 86 to 94°]", "Cu2 and Cu3": "5 O (3 at 1.92 to 2.05 and 2 at 2.37 to 2.41 Å) and 1 Cl at 2.33 to 2.37 Å [CuO₅Cl octahedron, uneven bonds, angles 78 to 103°]", "S1 and S2": "4 O at 1.46 to 1.50 Å", "Cl": "2 Cu at 2.33 and 2.37 Å (85° apart) and 3 K (1 at 3.20 and 2 at 3.55 Å)", "O1": "4 Cu (2 at 1.92 and 2 at 1.93 Å)", "O2 and O4": "1 S at 1.49 to 1.50 Å, 1 Cu at 1.95 to 2.05 Å (S–O–Cu 129 to 140°) and 1 K at 2.78 Å", "O3 and O5": "1 S at 1.46 Å and 1 Cu at 1.94 to 2.05 Å (S–O–Cu 123 to 139°)", "O6": "1 S at 1.47 Å, 2 Cu at 2.37 and 2.41 Å and 1 K at 2.81 Å", "O7": "1 S at 1.50 Å, 2 Cu at 2.01 and 2.41 Å and 1 K at 2.93 Å"}, "shortest_distances_of_other_pairs_Å": {"Cu–Cu": 2.99, "K–S": 3.33}, "lowest_mixture_of_other_formulas": [{"formula": "K2Cu3O(SO4)3", "space_group": "C2/c", "share_of_atoms": 0.656, "formation_energy_eV_per_atom": -1.475, "structure_is_from": "the Materials Project"}, {"formula": "CuSO4", "space_group": "Pnma", "share_of_atoms": 0.188, "formation_energy_eV_per_atom": -1.219, "structure_is_from": "the Materials Project"}, {"formula": "CuCl2", "space_group": "C2/m", "share_of_atoms": 0.094, "formation_energy_eV_per_atom": -0.755, "structure_is_from": "the Materials Project"}, {"formula": "CuO", "space_group": "C2/c", "share_of_atoms": 0.062, "formation_energy_eV_per_atom": -0.771, "structure_is_from": "the Materials Project"}], "energy_above_that_mixture_meV_per_atom": -1}, "measured": ["Measured at an unlisted temperature, in space group Pna2_1: a = 9.741 Å, b = 12.858 Å and c = 7.001 Å (Varaksina et al., Mineralogical Magazine, 1990; COD 9009477). The relaxed volume is 1.2% larger. The relaxed crystal is more symmetric than the measured one: its cell's shape differs by strains of up to 1.0%, and its atoms are displaced by up to 0.12 Å.", "Measured on KCu3(SO4)2OCl (kamchatkite, Pna21): density 3.58 g/cm³ (calculated from X-ray cell).", "Measured on KCu3(SO4)2OCl (kamchatkite, Pna21): density 3.48 g/cm³ (measured specific gravity).", "Measured on KCu3S2ClO9 (Pna21): volume 13.70 Å³/atom (diffraction)."], "notes_on_the_results": {"notes": ["DFT reaches this structure both by itself and after a learned potential has taken the relaxation's first steps. No distortion of lower symmetry was looked for, except any that an order of spins or orbitals brings, so the crystal may be unstable against one.", "The crystal's relaxation began in space group Pna2_1 with 64 atoms in the primitive cell, and ended within 0.03 Å of the higher symmetry of space group Pnma.", "Through its 6 O, Cu1 shares edges with 4 Cu, and corners with 2 Cu (Cu–O–Cu 133°) and 4 S. Through their 1 Cl and 5 O, Cu2 and Cu3 each share edges with 3 Cu, and corners with 4 S. Through its 4 O, each S shares corners with 6 Cu. That count leaves out K.", "The formation energy is relative to bcc K, fcc Cu, orthorhombic S₈, Cl₂ molecules and O₂ molecules.", "The relaxed crystal is itself among the listed phases, one from the Materials Project, and the Materials Project or the COD lists a sample in its space group.", "In its magnetic order, a distortion shifts atoms by up to 0.03 Å, which is averaged out in the structure that is given.", "The band gap is direct, at the zone-boundary point k = (0.5, 0.5, 0). The valence bands are as high at the zone-boundary point k = (0.5, 0, 0), to within 0.01 eV. Here k is in the reciprocal axes of the conventional cell.", "Without a U, the gap in r²SCAN of a compound with moments on an open d shell can be several times too narrow."]}, "run_times": {"relaxation_and_ground_state": ["The learned potential PET-MAD, first guess at the structure, which DFT may not use (64 atoms): 24 s on 4 vCPUs (AMD EPYC).", "r²SCAN single point, 50 runs: from 12 s (64 atoms, 18 k-points, light settings) to 4.1 min (64 atoms, 48 k-points, spin-polarised) on 16 vCPUs, summing to 45 min.", "r²SCAN relaxation, 8 runs (64 atoms, spin-polarised): from 44 s (12 k-points, 6 steps) to 4.3 min (48 k-points, 2 steps) on 16 vCPUs, summing to 15 min.", "r²SCAN single point with band energies, 3 runs (64 atoms, 48 k-points, spin-polarised): from 2.5 min (bands at 46 k-points) to 5.7 min (bands at 84 k-points) on 16 vCPUs, summing to 13 min.", "Together these used 20 vCPU-hours."]}}